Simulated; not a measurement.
{"formula": "MgCuP", "space_group": "Pnma", "property": "point defect", "of": {"defect": "Al on Mg's site"}, "method": {"name": "DD-RSH-CAM supercell at one k-point, with the atoms held where r²SCAN left them after a search in PBEsol, and corrected for its size", "program": "VASP 6.6.1, with our DFT code for the band gap and the permittivities, and pydefect 0.10.1 for the correction", "known_error": "Seventeen donors' levels were 0.19 eV from measured ones on average, but the six deeper than 0.1 eV were 0.4 off and the worst 1.7."}, "notes": ["Charges from +1 to −1 were calculated, in a supercell of 48 atoms whose images lie 9.6 Å apart. There, at one mean-value k-point, away from Γ, VASP relaxed eight defect structures with PBEsol, and then, with r²SCAN, the best at each charge that the defect held. A relaxation stops, often at its first step in the second functional, once it is predicted to gain under 4 meV more in the first or 8 meV in the second, and that gain is counted. One that runs out of steps may have up to 50 meV left. The size correction (after Kumagai and Oba) uses a static permittivity of 20 to 23 by axis.", "Only the nearest neighbours are listed, so longer bonds may be left out."], "caution": "Some of these results are doubtful; see the notes after them.", "structure": {"cell": {"a": 6.494, "b": 3.824, "c": 7.089}, "sites": [["Mg", "4c", 0.0311, 0.25, 0.1802], ["Cu", "4c", 0.1253, 0.25, 0.5615], ["P", "4c", 0.2537, 0.25, 0.8785]], "relaxed_in": "r²SCAN", "starting_structure": "a calculated one from the Materials Project"}, "values": {"host_band_gap_eV": 0.5, "stable_charges": [1, 0], "further_charges_may_be_stable": true, "transition_levels": [{"charges": "+1/0", "above_valence_band_eV": null, "below_conduction_band_eV": null}]}, "ground_state": {"method": "r²SCAN", "program": "our DFT code", "energy_above_hull_meV_per_atom": 0, "magnetic_order": "none"}, "notes_on_the_results": {"notes": ["VASP then ran DD-RSH-CAM on two of the defect's structures and on the perfect cell, with the atoms held. Those are the states that were stable in r²SCAN or might become so, and the hybrid hasn't tested any other charge. The valence-band top is the perfect cell's highest level, moved by r²SCAN's step from its k-point to the true top, and the gap of 0.5 eV is DD-RSH-CAM's by our DFT code. DD-RSH-CAM's share of exact exchange falls from 100% at short range to 8% at long range, which is the inverse of the crystal's electronic permittivity, and is half way between at 0.4 Å. In our tests DD-RSH-CAM gives Cu₂O its measured gap, but makes those of CuCl, CuBr and CuI 0.5 to 0.8 eV too wide.", "A carrier that is widely spread in r²SCAN isn't shown to be localised in the hybrid. In so small a cell its exchange with itself and the size correction then make its level too deep, so that isn't settled.", "As the Fermi level rises through the gap, the defect's charge goes from +1 to 0. (+1/0) isn't settled, and came out 0.40 eV above the valence-band top and 0.11 eV below the conduction-band bottom. No negative state was found to be stable in the gap.", "Counting from the valence-band top, the study from r²SCAN's energies, in HSE06's gap of 0.5 eV, has (+1/0) shallow, under 0.01 eV from the conduction-band bottom by a hydrogen-like model.", "At a charge of +1, it has 5 P at 2.48 to 2.71 Å and 6 Cu at 2.72 to 3.18 Å, where Mg had 5 P at 2.58 to 2.75 Å and 6 Cu at 2.77 to 3.14 Å. At a charge of 0, with one unpaired electron, it has 5 P at 2.50 to 2.74 Å and 6 Cu at 2.69 to 3.18 Å, where Mg had 5 P at 2.58 to 2.75 Å and 6 Cu at 2.77 to 3.14 Å.", "At a charge of −1 the extra electrons spread widely from each of the search's usual starting structures that settled in PBEsol, whose conduction band lies too low. So four distorted starting structures were relaxed again at a k-point where that band lies 0.62 eV higher. None gave a settled structure with those electrons localised in the gap. A DX centre isn't ruled out.", "The remaining notes are on the crystal's structure and ground state.", "In r²SCAN, a gap as narrow as this crystal's is often half the real one, or less."]}, "run_times": {"this_property": ["Our DFT code, r²SCAN DFPT permittivity and Born charges with their ground state (12 atoms, 128 k-points, 432-point k-mesh for the density and further k-points of its own for the field's response): 1.7 min on 16 vCPUs (AMD EPYC).", "Our DFT code, RPA@r²SCAN dielectric matrix at one q-point with its ground state (12 atoms, 2 k-points, 734 empty bands, 150 eV screening cutoff): 17 s on 16 vCPUs (AMD EPYC).", "Our DFT code, DD-RSH-CAM single point (12 atoms, 108 k-points): 78 s on 16 vCPUs (AMD EPYC).", "Our DFT code, DD-RSH-CAM's screened stand-in single point with band energies (12 atoms, 108 k-points, bands at 3 k-points): 1.8 min on 16 vCPUs (AMD EPYC).", "Our DFT code, r²SCAN single point (12 atoms, 54 k-points): 8 s on 4 vCPUs (AMD EPYC).", "Our DFT code, HSE06 single point with band energies (12 atoms, 108 k-points, bands at 3 k-points): 89 s on 16 vCPUs (AMD EPYC).", "Our DFT code, r²SCAN single point with band energies (12 atoms, 108 k-points, bands at 4 k-points): 9 s on 4 vCPUs (AMD EPYC).", "Our DFT code, r²SCAN DFPT Γ-point phonons, permittivity and Born charges with their ground state (12 atoms, 128 k-points, 432-point k-mesh for the density and further k-points of its own for the field's response): 1.9 min on 16 vCPUs (AMD EPYC).", "pydefect, finite-size charge corrections, 8 runs: 2 to 3 s each on 4 vCPUs, summing to 19 s.", "Its runs, timed or not, include those on the perfect crystal, and the semilocal search for the defect's structures."]}}